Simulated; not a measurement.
{"formula": "NaTlWCl6", "space_group": "P-31c", "property": "refractive index and optical absorption", "method": {"name": "r²SCAN+U+rVV10 by independent particles, moved to HSE06's gap, without excitons, local fields, phonons or spin–orbit coupling", "program": "dft", "known_error": "We have no test on magnets, and in our tests on 54 other crystals with direct gaps over 1.2 eV, it missed the refractive index measured below the gap by 3% on average."}, "notes": ["In a magnet one shift for all transitions is crude, and those within an ion's own shell, which colour many such crystals, are missing. With Tl, spin–orbit coupling could lower the edge by anything from almost nothing to about 1.2 eV, and no value from this spectrum is corrected for that. If p, d or f levels of Tl and W form a band edge, spin–orbit coupling mixes them, which can brighten a weak or forbidden transition, though not one that parity forbids, and can shrink the spread between polarisations.", "Spin–orbit coupling, which is left out, may change the gap and this spectrum.", "The onsets share the error of HSE06's gap. In our one test on a magnet of a 4d or 5d metal HSE06's gap was about 2 eV wider than the measured one, and in 44 magnetic insulators of 3d metals it missed by 0.7 eV on average.", "The remaining notes are on the crystal's structure and ground state.", "The magnetic orders were compared without spin–orbit coupling, which is strong on W, and can change which is lowest.", "r²SCAN+U+rVV10 can choose the wrong magnetic order, or give one to a crystal that really has none."], "caution": "Some of these results are doubtful; see the notes after them.", "structure": {"cell": {"a": 6.833, "c": 13}, "sites": [["Na", "2c", "1/3", "2/3", 0.25], ["Tl", "2b", 0, 0, 0], ["W", "2d", "2/3", "1/3", 0.25], ["Cl", "12i", 0.0406, 0.3878, 0.6427]], "relaxed_in": "r²SCAN+U+rVV10 (U = 3 eV on W)", "starting_structure": "a calculated one from the Alexandria database"}, "values": {"refractive_index_at_long_wavelengths": 1.94, "electronic_permittivity": 3.75, "refractive_index_at_589_nm": 2.03, "refractive_index_at_589_nm_by_polarisation": {"across c": 2.01, "along c": 2.06}, "birefringence_at_long_wavelengths": 0.001, "birefringence_at_589_nm": 0.053, "abbe_number": null, "onset_of_direct_absorption_at_1_per_μm_eV": 1.54, "onset_above_band_gap_eV": 0.16, "onset_of_direct_absorption_at_10_per_μm_eV": 3.29, "direct_absorption_at_589_nm_per_μm": 0.13, "efficiency_of_an_ideal_solar_cell_0.5_μm_thick_by_direct_absorption_percent": 12.2}, "ground_state": {"method": "r²SCAN+U+rVV10", "program": "dft", "energy_above_hull_meV_per_atom": 61, "magnetic_order": "antiferromagnetic"}, "notes_on_the_results": {"notes": ["Those differ slightly, which adds to the error of any difference between the runs, and can by itself fail a check.", "Every transition is moved down by 0.19 eV, which makes the least direct gap 1.50 eV, as in HSE06. The band gap in HSE06 is 1.38 eV, and without phonons nothing is absorbed between the two.", "The transition across r²SCAN+U+rVV10's least direct gap, at K, is weak: its Kane energy 2|p|²/m is 0.04 eV, as a mean over polarisations (0.06 across c and 0.00 along c). No transition at that point up to 3.0 eV higher has a mean Kane energy of 1 eV.", "Some polarisation reaches 1 per μm at 1.52 eV, and each has done so by 2.29 eV. But they don't all reach it at once until 2.44 eV. By axis, it is first reached at 1.52 eV across c and 2.29 eV along c.", "Up to 9 eV, the mean ε₂, smoothed by 0.1 eV, has 5 peaks, of which the lowest in energy and the most prominent are 2.1 at 3.4 eV, 2.4 at 4.3 eV, 3.7 at 6.0 eV and 4.4 at 7.2 eV.", "Light of 589 nm lies above the direct gap, so the index there is the real part of a complex one, which we haven't tested and which can change fast with the wavelength. The mean index rises by 0.0875 from 656 to 486 nm, for an Abbe number of 11.7, which doesn't count, since the crystal absorbs at or near those wavelengths.", "Sunlight (AM1.5G) offers 33.7 mA/cm² above the band gap of 1.38 eV, of which a film 500 nm thick on a mirror, with no reflection at its front, absorbs 12.5 by direct transitions. With only the radiative loss of a perfect absorber with that gap, a film's efficiency would be 12.2%.", "The remaining notes are on the crystal's structure and ground state.", "The gap in r²SCAN+U+rVV10 may be too narrow, but a U on Mo or W can also open a gap in a crystal that is really a metal."]}, "run_times": {"this_property": ["HSE06 single point with band energies (18 atoms, 18 k-points, bands at 3 k-points, spin-polarised): 16 min on 16 vCPUs (Intel Xeon).", "PBEsol+U single point (18 atoms, 12 k-points, spin-polarised): 19 s on 4 vCPUs (Intel Xeon).", "PBEsol+U search for the lowest filling of the orbitals (18 atoms, 12 k-points, spin-polarised, light settings): 2.2 min on 4 vCPUs (Intel Xeon).", "PBEsol+U single point (18 atoms, 12 k-points, spin-polarised): 14 s on 4 vCPUs (Intel Xeon).", "HSE06 single point with band energies (18 atoms, 18 k-points, bands at 3 k-points, spin-polarised): 90 s on 32 vCPUs (Intel Xeon).", "r²SCAN+U+rVV10 single point with independent-particle optics (18 atoms, 75 k-points, 181 bands, k·p interpolation between the k-points, spin-polarised): 93 s on 16 vCPUs (Intel Xeon).", "r²SCAN+U+rVV10 single point with independent-particle optics (18 atoms, 75 k-points, 1 k-point for the optics, 44 empty bands, spin-polarised): 64 s on 16 vCPUs (Intel Xeon).", "Together these used 6.0 vCPU-hours."]}}